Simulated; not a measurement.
{"formula": "SrRhAg", "space_group": "Imma", "property": "optical response and colour of a metal", "method": {"name": "r²SCAN", "program": "dft", "known_error": "In our tests on 21 metals, its reflectance near 633 nm missed the measured one by 4 percentage points in the median, but by 19 to 28 in copper, TiN and AuAl₂, and in an earlier test by 38 in VN."}, "notes": ["The spectrum is that of independent particles, without local fields or spin–orbit coupling. The free electrons' damping isn't calculated, but taken as 0.1 eV. The transitions between bands are smeared by 0.1 eV, and their lifetimes, which would smooth peaks and dips, are left out.", "A reflectance is a flat surface's at normal incidence, and the colour is that of its mirror reflection in daylight. They and ε are means over polarisations. The film is free-standing and has that mean ε, and the sunlight is AM1.5G. The sphere is far smaller than the wavelength, and a value for a range is a mean over photon energy.", "r²SCAN puts the filled d bands of Ag too high, so any transitions from them begin too low, in a true metal by some tenths of an eV.", "The lowest plasmon is taken as the first energy at which ε₁ rises through zero with an ε₂ under 2, or under 5 if that zero is sharp. The strongest peak of energy loss can lie far higher. Over 8 eV ε₁ often grazes zero, so the plasmon can be many eV wide, and another zero could have counted. Its energy hasn't been tested against measurement."], "structure": {"cell": {"a": 5.589, "b": 5.642, "c": 7.922}, "sites": [["Sr", "4e", 0, 0.25, 0.6326], ["Rh", "4a", 0, 0, 0], ["Ag", "4c", 0.25, 0.25, 0.25]], "relaxed_in": "r²SCAN", "starting_structure": "a calculated one from the Alexandria database"}, "values": {"unscreened_plasma_energy_of_free_electrons_eV": 3.3, "least_unscreened_plasma_energy_over_polarisations_eV": 2.75, "polarisation_of_plasmon_and_onset": "along b", "lowest_plasmon_eV": 21.36, "interband_onset_eV": null, "reflectance_percent": {"450 nm": 51, "550 nm": 55, "633 nm": 56, "650 nm": 56}, "permittivity_at_633_nm": {"ε1": -1.0, "ε2": 17}, "interband_ε2": {"0.5 eV": 47, "0.75 eV": 34, "1 eV": 27, "1.25 eV": 27, "1.5 eV": 24, "2 eV": 17, "3 eV": 10, "5 eV": 4.3}, "plasmonic_quality_−ε1/ε2_at_633_nm": 0.06, "colour_CIELAB": {"L*": 79, "a*": -2, "b*": 3, "C*": 4}, "sunlight_absorbed_by_an_opaque_piece_percent": 42, "daylight_through_a_10_nm_film_percent": 26, "width_of_hyperbolic_range_eV": 0.0, "absorption_of_a_small_sphere_in_water_um2_per_um3": {"400 to 700 nm": 20, "700 to 1350 nm": 5.0}, "mean_interband_ε2_from_800_to_2500_nm": 31}, "ground_state": {"method": "r²SCAN", "program": "dft", "energy_above_hull_meV_per_atom": 49, "magnetic_order": "none"}, "notes_on_the_results": {"notes": ["The free electrons' plasma energy is 3.30 eV (2.8 along a, 4.0 along b and 3.0 along c). The plasmon is given for light polarised along b, where the crystal conducts best. That polarisation's ε₁ first rises through zero at 5.56 eV, but with an ε₂ of 2.7 that is too damped to count as a plasmon. With such a loss a zero counts only if its width is under a fifth of its energy, and this one's width is 2.60 eV. The lowest zero that is sharp, or has little loss, is the plasmon at 21.36 eV.", "For light polarised along b, the ε₂ of the transitions between bands is already over 1 at 0.3 eV, the lowest energy that is looked at, so no onset is given. A clear window, in which it stays under 1 just above the plasmon, is looked for only where the plasmon lies under 5 eV.", "At 633 nm, by axis, ε is 7.6 + 20i along a, −6.6 + 10i along b and −3.9 + 21i along c. Depending on the polarisation, it reflects 49% along a, 60% along b and 58% along c, a contrast of 10 points by the unrounded values.", "The absorption of a small sphere of it in water has no strong, clear peak between 0.5 and 5 eV, but rises to 102 μm² per μm³ by 5 eV. The sphere's plasmon needs ε₁ near −3.5 and a small ε₂.", "From 0.52 eV to 2.35 eV, ε₁ is negative for one polarisation and positive for another, and that is the widest of several such stretches. But to count as hyperbolic it has to be larger in size than ε₂ in both, and no such range is 0.05 eV wide. Within that stretch it comes nearest at 1.33 eV, where ε is 12 + 22i along a, −15 + 29i along b and 6.9 + 34i along c."]}, "run_times": {"this_property": ["r²SCAN single point with independent-particle optics (6 atoms, 8×8×8 k-mesh, 104 bands, k·p interpolation between the k-points): 85 s on 4 vCPUs (AMD EPYC)."]}}